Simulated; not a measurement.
{"material": "amorphous SiO₂/largely crystalline HfO₂ with an oxide layer of 50% Gd and 50% Ge", "family": "dipole layers between amorphous silica and largely crystalline hafnia", "design": {"dopant": "Ge", "codopant": "Gd", "share": 50}, "added_cations_1e14_per_cm2": {"Gd": 3.63, "Ge": 3.63}, "method": "Learned potentials made this structure. NEP89 quenched the two films, and PET-MAD relaxed them, and then, with every mass set to 25 u, melted the middle of the stack at 5000 K, held it at 3200 K for 4.5 ps, cooled it to 1400 K in 9 ps and then to 100 K, and relaxed it. r²SCAN in VASP at 420 eV (PAW, Γ point, dipole correction) then relaxed it for up to 12 steps, towards 0.12 eV/Å. Atoms tagged 0 stayed where the potentials put them, and those tagged 2 moved as one body. A threshold shift is the vacuum step of a blank, which is the same stack with a layer of HfO₂, less this stack's. The learned potential is poor for open 4f shells, so it melted Y in place of Gd, and only the DFT relaxation tells the two apart. There Gd is trivalent, with its 4f electrons held in the core, so their levels are left out of the gap. Our DFT code has no PAW file of Eu, Gd or Yb with 4f in the core, so VASP calculated these cells. The undoped ones are our DFT code's.", "check_against_measurements": "This method missed its check: for six elements, differences between mean shifts were 0.32 V off, where 0.25 was allowed and predicting no change gives 0.44. That supports a large change's direction, and not its size. The other quantities are unchecked. Measured with Gd alone, in other stacks: about −0.35 V from a cap of unknown dose, though +0.11 V without the gate's silicon overlayer (Caraveo-Frescas et al., Applied Physics Letters, 2012). No measured shift was compared for Ge.", "limits": "There is no silicon channel, gate metal or fixed charge, and the layer was put at the interface by hand. The potentials have no explicit long-range electrostatics. PET-MAD's energies favour large dipoles more than r²SCAN's do, so it probably exaggerates differences between layers. The slab's free faces can set its gap. The melt's height is fixed by an assumed volume for each oxide, which the added thickness mostly repeats.", "note": "This is one small glass. Its step scatters from glass to glass by 0.6 to 1.2 V, depending on the layer, so only the mean of many is a prediction. A state's shares are of its weight inside VASP's PAW spheres, and another division would give other shares.", "zero_of_the_shifts": "The blank only adds HfO₂ to HfO₂, which should shift nothing, yet its vacuum step lies 0.26 ± 0.05 V from that of the stack with no layer, for an unknown cause. So the zero of these shifts is unsure by about that much, and those from the blank were mostly more negative than the measured ones.", "threshold_shift_of_all_cells_V": {"mean": -0.28, "standard_error": 0.069, "cells": 125, "mean_from_the_stack_with_no_layer": -0.024}, "r2SCAN": {"vacuum_step_hafnia_less_silica_eV": -1.142, "slab_gap_eV": 4.299, "highest_filled_state_shares": {"O": 0.93, "Si": 0.0, "Hf": 0.06, "Gd": 0.01, "Ge": 0.0}, "lowest_empty_state_shares": {"O": 0.42, "Si": 0.04, "Hf": 0.19, "Gd": 0.16, "Ge": 0.2}, "threshold_shift_V": -0.802, "largest_force_left_eV_per_angstrom": 0.149, "dopants": {"Gd": {"effective_coordination_number": 4.83, "oxygen_bond_angstrom": 2.29, "share_of_its_oxygens_on_Si": 0.48, "share_of_its_oxygens_on_Hf": 0.52}, "Ge": {"effective_coordination_number": 4.19, "oxygen_bond_angstrom": 1.778, "share_of_its_oxygens_on_Si": 0.35, "share_of_its_oxygens_on_Hf": 0.65}}, "Si_O_Si_bridges": 42, "oxygens_on_one_Si": 12, "O_O_bonds": 0}, "structure_from_the_learned_potentials": {"cell_angstrom": [10.5, 10.5, 29.0], "elements": "O O O O O Si Si O Si Si Si Si O O O O O O Si O O O Si O Si Si O Si Si O O O O O O Si O O O O Si O O O O Si Si Si O O O Si Si Si O O O O O O O Si O O O Si O O Si Si O O Hf Hf O Hf Hf O Hf O O O O O Hf O O O O Hf O O Hf Hf Hf Hf Hf O Hf O O Hf Hf O O O O O O O O Hf O O Hf O Hf O O O O O Hf O O Hf O O O O O Hf O O O O Hf O Hf O O O Hf O O O O Gd O O Gd O Ge O Gd O O Ge O Ge Ge O Gd O O O", "tags": "1110001010101101001111000100110001011100111010110101001111011100011100002121211222111211111221211111222121112222222222212111111221222111211212221111111111111111111111", "positions_angstrom": [[7.316, 0.642, 9.591], [1.114, 8.055, 9.327], [8.757, 0.834, 15.337], [3.056, 2.138, 5.183], [9.836, 2.84, 7.476], [6.588, 8.017, 8.432], [9.687, 4.949, 13.938], [6.633, 6.939, 7.228], [2.725, 8.228, 9.188], [5.746, 5.693, 6.74], [7.707, 4.02, 12.068], [9.728, 3.36, 5.921], [9.353, 9.822, 10.445], [2.635, 2.746, 14.554], [7.892, 8.933, 8.278], [0.149, 8.181, 12.225], [4.562, 0.267, 6.35], [6.863, 2.815, 7.416], [7.904, 6.852, 10.707], [1.408, 2.793, 12.166], [4.495, 9.23, 12.723], [6.596, 7.288, 9.865], [1.737, 2.535, 6.016], [1.404, 1.349, 7.093], [3.181, 6.99, 6.596], [0.342, 6.657, 9.616], [0.522, 5.616, 8.425], [4.098, 9.515, 7.217], [9.796, 10.472, 14.505], [5.878, 0.846, 11.812], [2.936, 9.624, 8.368], [5.341, 8.984, 8.106], [10.031, 4.957, 6.046], [2.237, 10.036, 15.71], [1.696, 6.51, 6.195], [9.312, 9.006, 11.868], [3.497, 8.108, 10.598], [2.504, 7.374, 12.903], [3.284, 7.019, 8.23], [5.412, 4.876, 8.102], [4.828, 0.324, 13.006], [0.327, 1.712, 9.632], [7.759, 5.318, 11.134], [1.871, 3.975, 6.785], [3.743, 3.913, 12.361], [6.883, 3.196, 5.821], [1.06, 6.838, 12.398], [2.817, 2.681, 12.868], [3.531, 8.483, 6.094], [10.178, 3.986, 15.21], [0.426, 2.668, 5.061], [3.899, 7.842, 12.154], [5.512, 3.273, 8.216], [0.095, 1.511, 8.048], [9.264, 6.943, 9.829], [8.071, 7.965, 11.893], [1.024, 6.071, 10.97], [8.508, 5.94, 14.251], [6.562, 4.777, 5.691], [3.48, 1.202, 12.659], [7.788, 2.594, 11.233], [8.519, 10.193, 9.052], [9.449, 0.382, 7.95], [4.343, 6.039, 6.016], [8.344, 2.953, 5.213], [6.558, 1.65, 10.594], [5.614, 2.667, 9.735], [4.92, 6.57, 12.356], [0.892, 5.282, 6.886], [4.426, 1.811, 5.974], [4.299, 2.592, 7.397], [5.72, 2.302, 5.126], [7.438, 1.876, 23.509], [0.405, 3.065, 19.847], [2.186, 0.733, 23.929], [0.146, 8.457, 19.756], [3.938, 1.883, 23.509], [5.918, 9.497, 20.351], [7.467, 8.11, 19.723], [2.182, 5.986, 23.937], [0.435, 3.136, 21.93], [9.186, 8.426, 23.878], [7.198, 6.12, 19.424], [0.618, 0.895, 14.1], [4.072, 2.763, 19.938], [5.69, 0.732, 23.932], [9.733, 1.618, 19.22], [3.896, 10.172, 18.19], [2.137, 1.801, 19.631], [7.529, 1.216, 19.663], [7.422, 0.509, 17.865], [0.433, 5.661, 22.122], [3.933, 7.136, 23.506], [1.328, 8.364, 16.282], [9.186, 9.794, 22.4], [3.943, 3.711, 16.256], [6.43, 4.523, 18.368], [5.449, 4.258, 20.175], [9.257, 5.826, 18.877], [9.251, 7.149, 20.437], [9.183, 5.984, 23.939], [0.435, 1.879, 23.51], [5.687, 9.797, 22.404], [5.536, 1.533, 19.65], [5.685, 5.988, 23.936], [2.095, 9.506, 20.136], [8.804, 7.887, 18.128], [2.103, 4.412, 20.26], [7.438, 0.411, 22.111], [5.685, 3.174, 23.884], [9.186, 3.171, 23.892], [2.185, 9.8, 22.4], [2.182, 8.427, 23.872], [0.434, 8.387, 21.919], [7.436, 7.133, 23.509], [0.434, 0.414, 22.114], [9.185, 4.543, 22.417], [7.445, 3.134, 21.93], [5.682, 8.429, 23.878], [3.617, 6.927, 19.625], [3.936, 8.388, 21.92], [4.836, 5.572, 17.392], [2.642, 5.602, 18.698], [0.001, 4.146, 17.967], [9.459, 4.406, 20.31], [2.088, 0.45, 18.172], [0.806, 9.323, 17.915], [7.44, 8.383, 21.922], [3.934, 5.66, 22.123], [5.621, 8.12, 18.355], [3.939, 0.414, 22.116], [5.685, 4.548, 22.414], [2.187, 3.174, 23.884], [0.825, 6.651, 18.883], [8.969, 9.718, 20.216], [0.527, 5.754, 13.469], [0.434, 7.135, 23.506], [7.665, 2.992, 18.726], [4.114, 8.803, 19.71], [9.184, 0.728, 23.93], [2.225, 4.952, 16.606], [7.437, 5.66, 22.122], [2.182, 4.547, 22.413], [3.937, 3.136, 21.927], [6.118, 7.703, 15.749], [5.722, 2.977, 16.803], [3.568, 3.734, 18.297], [10.222, 1.787, 11.632], [6.4, 4.094, 12.968], [9.228, 10.262, 12.916], [9.076, 2.078, 17.071], [9.175, 3.833, 12.809], [0.519, 4.92, 16.441], [0.085, 6.602, 16.241], [5.442, 0.718, 16.715], [3.29, 1.666, 16.652], [10.129, 9.003, 15.153], [1.875, 1.275, 15.397], [4.506, 4.986, 14.804], [4.882, 4.989, 13.145], [4.937, 7.287, 16.924], [3.158, 7.585, 16.812], [8.247, 7.222, 15.986], [8.066, 5.309, 17.221], [0.791, 1.542, 16.819], [5.302, 0.542, 14.52]]}, "structure_after_r2SCAN": {"cell_angstrom": [10.5, 10.5, 29.0], "elements": "O O O O O Si Si O Si Si Si Si O O O O O O Si O O O Si O Si Si O Si Si O O O O O O Si O O O O Si O O O O Si Si Si O O O Si Si Si O O O O O O O Si O O O Si O O Si Si O O Hf Hf O Hf Hf O Hf O O O O O Hf O O O O Hf O O Hf Hf Hf Hf Hf O Hf O O Hf Hf O O O O O O O O Hf O O Hf O Hf O O O O O Hf O O Hf O O O O O Hf O O O O Hf O Hf O O O Hf O O O O Gd O O Gd O Ge O Gd O O Ge O Ge Ge O Gd O O O", "tags": "1110001010101101001111000100110001011100111010110101001111011100011100002121211222111211111221211111222121112222222222212111111221222111211212221111111111111111111111", "positions_angstrom": [[7.31, 0.651, 9.588], [1.084, 8.068, 9.278], [8.609, 1.078, 15.213], [3.056, 2.138, 5.183], [9.836, 2.84, 7.476], [6.588, 8.017, 8.432], [9.609, 5.058, 13.88], [6.633, 6.939, 7.228], [2.697, 8.232, 9.174], [5.746, 5.693, 6.74], [7.662, 4.047, 12.048], [9.728, 3.36, 5.921], [9.349, 9.821, 10.424], [2.568, 2.89, 14.428], [7.892, 8.933, 8.278], [0.147, 8.264, 12.233], [4.562, 0.267, 6.35], [6.863, 2.815, 7.416], [7.884, 6.866, 10.702], [1.393, 2.941, 12.039], [4.43, 9.31, 12.694], [6.576, 7.311, 9.869], [1.737, 2.535, 6.016], [1.404, 1.349, 7.093], [3.181, 6.99, 6.596], [0.316, 6.674, 9.596], [0.522, 5.616, 8.425], [4.098, 9.515, 7.217], [9.654, 10.664, 14.452], [5.834, 0.876, 11.785], [2.936, 9.624, 8.368], [5.341, 8.984, 8.106], [10.031, 4.957, 6.046], [2.099, 10.23, 15.644], [1.696, 6.51, 6.195], [9.287, 9.05, 11.862], [3.446, 8.15, 10.586], [2.499, 7.399, 12.886], [3.284, 7.019, 8.23], [5.412, 4.876, 8.102], [4.757, 0.403, 12.966], [0.341, 1.704, 9.622], [7.714, 5.326, 11.089], [1.871, 3.975, 6.785], [3.755, 3.989, 12.244], [6.883, 3.196, 5.821], [1.044, 6.904, 12.387], [2.791, 2.789, 12.756], [3.531, 8.483, 6.094], [10.081, 4.144, 15.186], [0.426, 2.668, 5.061], [3.877, 7.905, 12.135], [5.512, 3.273, 8.216], [0.095, 1.511, 8.048], [9.239, 6.942, 9.812], [8.068, 7.979, 11.884], [0.996, 6.128, 10.964], [8.427, 6.063, 14.124], [6.562, 4.777, 5.691], [3.425, 1.293, 12.582], [7.755, 2.62, 11.224], [8.512, 10.2, 9.045], [9.449, 0.382, 7.95], [4.343, 6.039, 6.016], [8.344, 2.953, 5.213], [6.544, 1.66, 10.585], [5.605, 2.68, 9.729], [4.931, 6.658, 12.282], [0.892, 5.282, 6.886], [4.426, 1.811, 5.974], [4.299, 2.592, 7.397], [5.72, 2.302, 5.126], [7.406, 2.171, 23.358], [0.364, 3.386, 19.721], [2.153, 1.028, 23.777], [0.124, 8.725, 19.66], [3.905, 2.178, 23.357], [5.878, 9.772, 20.206], [7.441, 8.415, 19.574], [2.15, 6.281, 23.785], [0.402, 3.431, 21.779], [9.153, 8.721, 23.726], [7.123, 6.434, 19.278], [0.484, 1.07, 14.004], [4.005, 3.053, 19.811], [5.657, 1.027, 23.78], [9.629, 1.977, 19.162], [3.796, 10.452, 18.095], [2.075, 2.115, 19.492], [7.479, 1.567, 19.593], [7.395, 0.828, 17.809], [0.4, 5.956, 21.97], [3.9, 7.431, 23.355], [1.167, 8.589, 16.28], [9.153, 10.089, 22.248], [3.854, 3.882, 16.149], [6.335, 4.843, 18.254], [5.378, 4.558, 20.045], [9.187, 6.117, 18.724], [9.206, 7.433, 20.271], [9.15, 6.279, 23.788], [0.402, 2.174, 23.358], [5.654, 10.092, 22.252], [5.472, 1.83, 19.545], [5.652, 6.283, 23.784], [2.063, 9.805, 20.03], [8.709, 8.134, 17.952], [2.073, 4.726, 20.106], [7.405, 0.706, 21.96], [5.652, 3.469, 23.732], [9.154, 3.466, 23.74], [2.152, 10.095, 22.249], [2.149, 8.722, 23.721], [0.402, 8.682, 21.768], [7.403, 7.428, 23.357], [0.402, 0.709, 21.962], [9.152, 4.838, 22.265], [7.412, 3.429, 21.779], [5.649, 8.724, 23.727], [3.564, 7.23, 19.483], [3.903, 8.683, 21.769], [4.722, 5.871, 17.293], [2.638, 5.904, 18.52], [-0.063, 4.431, 17.87], [9.422, 4.727, 20.177], [1.997, 0.73, 18.081], [0.702, 9.633, 17.864], [7.407, 8.678, 21.77], [3.902, 5.955, 21.972], [5.54, 8.469, 18.159], [3.906, 0.709, 21.964], [5.653, 4.843, 22.262], [2.154, 3.469, 23.732], [0.788, 6.965, 18.678], [8.963, 9.979, 20.086], [0.476, 5.825, 13.44], [0.401, 7.43, 23.354], [7.56, 3.325, 18.638], [4.07, 9.091, 19.586], [9.151, 1.022, 23.778], [2.172, 5.163, 16.459], [7.405, 5.955, 21.971], [2.15, 4.842, 22.261], [3.904, 3.431, 21.775], [5.954, 7.903, 15.539], [5.642, 3.216, 16.68], [3.537, 4.015, 18.17], [10.203, 1.854, 11.636], [6.361, 4.138, 12.952], [9.127, 10.319, 12.88], [8.946, 2.416, 16.947], [9.128, 3.899, 12.788], [0.468, 5.154, 16.335], [-0.006, 6.816, 16.095], [5.395, 0.924, 16.675], [3.174, 1.901, 16.566], [9.986, 9.227, 15.153], [1.761, 1.467, 15.304], [4.428, 5.133, 14.7], [4.858, 5.075, 13.06], [4.811, 7.579, 16.78], [3.011, 7.823, 16.743], [8.113, 7.467, 15.812], [7.971, 5.563, 17.092], [0.675, 1.782, 16.72], [5.218, 0.663, 14.471]]}, "run_times": ["melt and quench of 2 cells with the learned potential PET-MAD, 64 runs (166 atoms): 2,104 to 4,694 s each on 4 vCPUs (AMD EPYC, Intel Xeon).", "r²SCAN relaxation in VASP, 128 runs (166 atoms): 551 to 18,823 s each on 16 vCPUs (AMD EPYC, Intel Xeon).", "HSE06 single point in VASP, 4 runs (166 atoms): 1,430 to 2,333 s each on 16 vCPUs (AMD EPYC, Intel Xeon)."]}